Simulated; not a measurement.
{"formula": "Cr5B2As", "space_group": "I4/mcm", "property": "relaxed structure and formation energy", "method": {"name": "r²SCAN", "program": "dft", "known_error": "On magnetic metals in our tests, it missed measured formation enthalpies by 0.08 eV per atom and volumes by 2% on average. Its competing phases and elements may have used any of our builds. Put on one zero, their energies agreed within 0.13 meV per atom in nine of ten, but about one magnetic run in fifty ended in another state."}, "notes": ["A learned potential took the relaxation's first steps, and DFT finished it. No distortion of lower symmetry was looked for, except any that an order of spins or orbitals brings, so the crystal may be unstable against one.", "The hull is built from a list of measured and predicted phases of these elements, in the same method. Most of those were relaxed by a learned potential and then loosely by DFT, which in a few left the potential's cell as it was.", "In our tests the cohesive energies of 22 transition metals missed by 0.4 eV per atom on average, and a compound carries its elements' errors in proportion.", "The states at the Fermi level are averaged over about 0.1 eV.", "A label such as Cr1 counts that element's sites, in the structure's order.", "Our list of phases has no other structure of this formula, so none was compared.", "r²SCAN puts the magnetic metals Cr, Fe and Co too low in energy beside many of their compounds, so one that has been made can seem unstable, most of all where that element is among its competing phases. In our tests, the formation energies of CoSb, Co₂P, Zr₂Co, HfCo₂, FeGe, FeSi and Cr₃Si lay about 0.1 to 0.2 eV per atom above measured ones, but those of Pt's alloys with Cr or Fe (CrPt₃, FePt, FePt₃ and Fe₃Pt) lay about as far below.", "r²SCAN can give a metal moments that are too large, or that the real one lacks, and can choose the wrong order."], "structure": {"cell": {"a": 5.73, "c": 10.672}, "sites": [["Cr", "4c", 0, 0, 0], ["Cr", "16l", 0.1687, 0.6687, 0.1321], ["B", "8h", 0.3833, 0.8833, 0], ["As", "4a", 0, 0, 0.25]], "relaxed_in": "r²SCAN", "before_relaxation": {"source": "a calculated one from the Open Quantum Materials Database", "space_group": "I4/mcm", "cell": {"a": 5.605, "c": 10.604}, "sites": [["Cr", "4c", 0, 0, 0], ["Cr", "16l", 0.1665, 0.6665, 0.1332], ["B", "8h", 0.3808, 0.8808, 0], ["As", "4a", 0, 0, 0.25]]}}, "values": {"formation_energy_eV_per_atom": -0.206, "energy_above_hull_meV_per_atom": 107, "cohesive_energy_eV_per_atom": 4.29, "band_gap_eV": 0.0, "states_at_fermi_level_per_eV_per_atom": 0.58, "unenhanced_sommerfeld_coefficient_mJ_per_K2_per_mol_of_atoms": 1.36, "density_g_per_cm3": 6.76, "volume_Å3_per_atom": 10.95, "magnetic_order": "antiferromagnetic", "kind_of_order_is_decided_in_this_method": true, "net_moment_μB_per_formula_unit": 0.0, "dimensions_of_bonding": 3, "is_polar": false, "nearest_neighbours_Å": {"B–B": 1.89, "Cr–B": 2.18, "Cr–As": 2.47}, "neighbours": {"Cr1": "4 B at 2.30 Å, 8 Cr at 2.55 Å and 2 As at 2.67 Å [CrB₄As₂ octahedron]", "Cr2": "3 B (2 at 2.18 and 1 at 2.24 Å), 2 As at 2.47 Å and 9 Cr at 2.55 to 3.01 Å", "B": "1 B at 1.89 Å and 8 Cr (4 at 2.18, 2 at 2.24 and 2 at 2.30 Å)", "As": "10 Cr (8 at 2.47 and 2 at 2.67 Å)"}, "lowest_mixture_of_other_formulas": [{"formula": "CrB", "space_group": "I4_1/amd", "share_of_atoms": 0.5, "formation_energy_eV_per_atom": -0.424, "structure_is_from": "the Materials Project"}, {"formula": "CrAs", "space_group": "P6_3/mmc", "share_of_atoms": 0.25, "formation_energy_eV_per_atom": -0.404, "structure_is_from": "the Materials Project"}, {"formula": "Cr", "share_of_atoms": 0.25}], "energy_above_that_mixture_meV_per_atom": 107}, "notes_on_the_results": {"notes": ["The formation energy is relative to antiferromagnetic bcc Cr, α-rhombohedral B and black As (not its usual form).", "The relaxed crystal is itself among the listed phases, one built by analogy with a form of Cr₅B₂P."]}, "run_times": {"relaxation_and_ground_state": ["The learned potential PET-OMat, first guess at the structure, which DFT may not use (16 atoms): 9 s on 4 vCPUs (AMD EPYC).", "r²SCAN single point, 2 runs (16 atoms, spin-polarised): 37 s (75 k-points) and 91 s (245 k-points, light settings) on 4 vCPUs (AMD EPYC).", "r²SCAN single point, 6 runs (16 atoms, spin-polarised, light settings): from 42 s to 5.4 min (both of those: 245 k-points) on 16 vCPUs, summing to 19 min.", "r²SCAN single point, 3 runs (16 atoms, 245 k-points, spin-polarised, light settings): 3.6 to 4.9 min each on 32 vCPUs (AMD EPYC), summing to 13 min.", "r²SCAN relaxation, 4 runs (spin-polarised): from 17 s (16 atoms, 245 k-points, 7 steps) to 2.0 min (16 atoms, 200 k-points, 18 steps) on 16 vCPUs (AMD EPYC), summing to 3.8 min.", "r²SCAN single point, 7 runs (16 atoms, light settings): from 12 s (245 k-points) to 78 s (245 k-points, spin-polarised) on 4 vCPUs (AMD EPYC), summing to 3.5 min.", "r²SCAN single point, 55 runs (spin-polarised): from 10 s to 3.3 min (both of those: 16 atoms, 245 k-points, light settings) on 16 vCPUs (AMD EPYC), summing to 37 min.", "r²SCAN relaxation (16 atoms, 245 k-points, spin-polarised, 5 steps): 3.4 min on 16 vCPUs (AMD EPYC).", "r²SCAN single point with band energies (32 atoms, 300 k-points, bands at 72 k-points, spin-polarised): 56 s on 16 vCPUs (AMD EPYC).", "Together these used 24 vCPU-hours."]}}